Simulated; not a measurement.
{"formula": "Eu2YbSbO6", "space_group": "P2_1/c", "property": "refractive index and optical absorption", "method": {"name": "r²SCAN by independent particles, moved to HSE06's gap, without excitons, local fields, phonons or spin–orbit coupling", "program": "dft"}, "notes": ["Coordinates of k are in the reciprocal axes of the conventional cell.", "The remaining notes are on the crystal's structure and ground state.", "r²SCAN can make the volume of a compound of divalent Eu 5% too small. r²SCAN binds trivalent Yb too weakly, by about 0.6 eV for each Yb atom beyond its usual error, and divalent YbCl₂ by 0.4, in our tests against measurement. It also puts Yb's filled 4f levels too high, which narrows the gap of a compound of divalent Yb or closes it.", "r²SCAN puts europium's filled 4f states too high, so the real gap may be much wider than r²SCAN's.", "r²SCAN can choose the wrong magnetic order, or give one to a crystal that really has none."], "caution": "Some of these results are doubtful; see the notes after them.", "structure": {"cell": {"a": 5.74, "b": 5.875, "c": 9.983, "beta": 124.91}, "sites": [["Eu", "4e", 0.2628, 0.0472, 0.7491], ["Yb", "2a", 0, 0, 0], ["Sb", "2d", 0.5, 0, 0.5], ["O", "4e", 0.1705, 0.0329, 0.267], ["O", "4e", 0.2715, 0.6926, 0.0488], ["O", "4e", 0.3668, 0.2229, 0.0547]], "relaxed_in": "r²SCAN", "starting_structure": "a guess, made by putting other elements into another crystal's structure, and relaxing or resizing it with learned potentials"}, "values": {"refractive_index_at_589_nm": null, "onset_of_direct_absorption_at_1_per_μm_eV": null}, "ground_state": {"method": "r²SCAN", "program": "dft", "energy_above_hull_meV_per_atom": 6, "magnetic_order": "ferrimagnetic", "kind_of_order_is_decided_in_this_method": false}, "notes_on_the_results": {"notes": ["The unshifted direct gap is under 0.15 eV. The dipoles grow as one over that gap, and a shift doesn't shrink them, so the absorption near the edge can be far too high. So none of the figures in these notes is given as a value.", "Optical spectrum by independent particles, in the DFT code with r²SCAN, without excitons, local fields, phonons or spin–orbit coupling. Every transition is moved up by 0.93 eV, which makes the least direct gap 0.98 eV, as in HSE06. That is also its band gap, to within 0.02 eV.", "The transition across r²SCAN's least direct gap, at the zone-boundary point k = (0, 0.5, 0), is forbidden or nearly so: its Kane energy 2|p|²/m is under 0.01 eV. No transition at that point up to 3.0 eV higher has a mean Kane energy of 1 eV. But absorption is strong just above that gap, from transitions at other k-points, so this one doesn't describe the edge, which is given no Kane energy.", "Averaged over polarisations, absorption reaches 1 per μm (10⁴ cm⁻¹) at 0.98 eV, which is 0.02 eV above the band gap of 0.96 eV, and 10 per μm at 0.98 eV. At 589 nm (2.10 eV) it is 0.31 per μm.", "Up to 8 eV, the mean ε₂, smoothed by 0.1 eV, has peaks of 29 at 1.0 eV, 0.73 at 3.3 eV, 1.7 at 4.4 eV and 2.4 at 7.0 eV.", "With the ions held, the mean permittivity is 9.24 in the static limit, for a long-wave index of 3.04 and a birefringence of 1.288. At 589 nm the mean refractive index is 1.64 (1.23 along b, 1.61 nearly perpendicular to the ab plane and 2.00 at 3° from a), with a birefringence of 0.761. That photon's energy lies above the direct gap, so the index there is the real part of a complex one, and can change fast with the wavelength. The mean index rises by 0.5042 from 656 to 486 nm, for an Abbe number of 1.3, which doesn't count, since the crystal absorbs at or near those wavelengths.", "Sunlight (AM1.5G) offers 50.3 mA/cm² above the band gap of 0.96 eV, of which a film 500 nm thick on a mirror, with no reflection at its front, absorbs 36.0. With only the radiative loss of a perfect absorber with that gap, the film's efficiency would be 22.0%.", "The shift exceeds the gap that it corrects, so the strength of the absorption near the edge is uncertain. In a magnet one shift for all transitions is crude, and those within an ion's own shell, which colour many such crystals, are missing. If p, d or f levels of Sb form a band edge, spin–orbit coupling mixes them, which can brighten a weak or forbidden transition, though not one that parity forbids. r²SCAN misplaces the f levels of Eu and Yb, so the transitions from or to them are unreliable.", "The remaining notes are on the crystal's structure and ground state.", "The magnetic order is undecided, since the lowest states are too close to rank with confidence."], "on_the_method": {"known_error": "Our tests don't cover a spectrum that fails its checks."}}, "run_times": {"this_property": ["HSE06 single point with band energies, 3 runs (20 atoms, 30 k-points, spin-polarised): from 21 min (bands at 8 k-points) to 34 min (bands at 9 k-points) on 16 vCPUs (Intel Xeon), summing to 83 min.", "PBEsol+U single point, 2 runs (20 atoms, 8 k-points, spin-polarised): 52 s to 5.6 min each on 4 vCPUs (Intel Xeon).", "PBEsol+U search for the lowest filling of the orbitals (20 atoms, 8 k-points, spin-polarised, light settings): 4.4 min on 4 vCPUs (Intel Xeon).", "r²SCAN single point with independent-particle optics, with its SCF unconverged, 2 runs (20 atoms, 336 k-points, spin-polarised): 9.0 min (1 k-point for the optics, 82 empty bands) and 9.8 min (118 empty bands) on 16 vCPUs (Intel Xeon).", "r²SCAN single point with independent-particle optics, stopped by an error (20 atoms, 336 k-points, 118 empty bands, spin-polarised): 17 min on 16 vCPUs (Intel Xeon).", "r²SCAN single point with independent-particle optics, 2 runs (20 atoms, 336 k-points, spin-polarised): 22 min (1 k-point for the optics, 82 empty bands) and 36 min (118 empty bands, k·p interpolation between the k-points) on 32 vCPUs (Intel Xeon).", "Together these used 63 vCPU-hours."]}}